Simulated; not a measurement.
{"formula": "U3Fe2C5", "space_group": "I4/mmm", "property": "magnetic ground state among collinear orders", "method": {"name": "r²SCAN", "program": "dft", "known_error": "On compounds of Ce, Yb and the actinides in our tests, it told rightly whether a magnet has a net moment or is an antiferromagnet in 29 of 41, and gave moments to 30 of 43 that have no magnetic order."}, "notes": ["The moments are spins alone, and a site's is that within a sphere whose radius is about 0.4 of its atom's shortest bond.", "A label such as U1 counts that element's sites, in the structure's order.", "The values with spin–orbit coupling rest on a further run, with no atom moved and the spins started along c. All the others leave it out.", "Moments that are too large can reverse the polarisation's sign, as they do in iron.", "r²SCAN puts the magnetic metals Cr, Fe and Co too low in energy beside many of their compounds, so one that has been made can seem unstable, most of all where that element is among its competing phases.", "A partly filled 5f shell has several states in r²SCAN, and a calculation can end in one that is up to 0.1 eV per atom above the lowest, with another gap and another ranking of the magnetic orders. In our tests, r²SCAN's volumes for metals with moments on uranium ran from 4% too small to 7% too large. In our tests against measurement, r²SCAN bound uranium's carbides too weakly, by 0.05 to 0.3 eV per atom, and most where they have least carbon.", "The moments on uranium are the spins alone, without the orbital moment, which opposes the spin and is usually as large or larger. The real moments on uranium, and their order, may be quite different, and in many such metals they vanish.", "In our tests r²SCAN made most magnetic metals' net moments too large, a few by over half. A weak moment can be several times too large, and even a large one may not be real.", "DFT can miss strong correlation in the 5f bands of uranium, so the real states at the Fermi level may be quite different."], "caution": "Some of these results are doubtful; see the notes after them.", "structure": {"cell": {"a": 3.49, "c": 20.432}, "sites": [["U", "2a", 0, 0, 0], ["U", "4e", 0, 0, 0.3716], ["Fe", "4d", 0, 0.5, 0.25], ["C", "2b", 0, 0, 0.5], ["C", "4e", 0, 0, 0.1143], ["C", "4e", 0, 0, 0.1855]], "relaxed_in": "r²SCAN", "starting_structure": "a calculated one from the Open Quantum Materials Database"}, "values": {"magnetic_order": "ferrimagnetic", "kind_of_order_is_decided_in_this_method": false, "net_moment_μB_per_formula_unit": 1.23, "magnetisation_T": 0.12, "site_moments_μB": {"U1": -0.6, "U2": -1.34, "Fe": 2.58, "C1": 0.1}, "spin_polarisation_at_fermi_level_percent": -47, "with_spin_orbit": {"sizes_of_spin_moments_μB": {"U": {"from": 0.45, "to": 1.1}, "Fe": 2.56}, "net_spin_moment_μB_per_formula_unit": 1.85}, "without_it_on_the_same_k_points": {"sizes_of_spin_moments_μB": {"U": {"from": 0.59, "to": 1.34}, "Fe": 2.57}, "net_spin_moment_μB_per_formula_unit": 1.22}, "list_of_orders": [{"order": "the ground state's order (spins opposed in none of the Fe–Fe pairs at 2.47 Å, all of the Fe–U2 pairs at 3.04 Å and none of the U2–U2 pairs at 5.25 Å)", "energy_meV_per_magnetic_atom": 0}, {"order": "spins opposed in none of the Fe–Fe pairs at 2.47 Å, half of the Fe–U2 pairs at 3.04 Å and all of the U2–U2 pairs at 5.25 Å", "energy_meV_per_magnetic_atom": 3.9}, {"order": "spins opposed in none of the Fe–Fe pairs at 2.47 Å, all of the Fe–U2 pairs at 3.04 Å and all of the U2–U2 pairs at 5.25 Å (1.3 μB on only 2/3 of the U)", "energy_meV_per_magnetic_atom": 11.8}, {"order": "spins opposed in all of the Fe–Fe pairs at 2.47 Å, half of the Fe–U2 pairs at 3.04 Å and none of the U2–U2 pairs at 5.25 Å", "energy_meV_per_magnetic_atom": 150}]}, "ground_state": {"method": "r²SCAN", "program": "dft", "energy_above_hull_meV_per_atom": 43}, "notes_on_the_results": {"notes": ["By their coarse meshes of k-points, the list's energies can be several meV off.", "The polarisation is averaged over about 0.1 eV, and is negative since it favours the minority spin.", "The magnetic order is undecided, since the lowest states are too close to rank with confidence. One of them has a net moment of 4.0 μB per formula unit, and the values are for another. Spins are parallel out to 2.47 Å, and opposed in all of the Fe–U2 pairs at 3.04 Å and in none of the Fe–Fe pairs at 3.49 Å.", "This is the lowest state found from 15 collinear starts. The list's distances and energies, per U or Fe atom, are from rougher runs with fewer k-points, on the structure relaxed from parallel spins. Some spins of a parallel start turned over by themselves, so there is no relaxed parallel state to compare with. The list leaves out further states, from +21 up."]}}